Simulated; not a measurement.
{"property": "capture of carriers at a defect's level", "host": "zinc-blende GaP", "formula": "GaP", "space_group": "F-43m", "defect": "Ta on a site of Ga", "symbol": "Ta_Ga", "level": "(+1/0)", "series": ["Capture at the levels of Ta_Ga in zinc-blende GaP", "Capture at the (+1/0) level of Ta_Ga in zinc-blende GaP, alone and with a neighbouring defect", "Capture at the (+1/0) level of defects on a site of Ga in zinc-blende GaP", "Capture at the (+1/0) level of Ta on a cation's site, in several hosts"], "method": "Every value is calculated by DFT, and not measured, in our plane-wave PAW DFT code. Each is under its method's name: the screened hybrid HSE06; DD-r²SCAN, which is r²SCAN with a share of 1/ε∞ = 0.107 of unscreened exact exchange; the middle-range hybrid HISS; or plain r²SCAN, whose gap is too narrow. The cell has 216 sites, on r²SCAN's lattice, with one mean-value k-point and smooth cutoffs centred on 300 eV (HSE06 and HISS) and 360 eV (DD-r²SCAN and r²SCAN). Each charge's start came from a search of many sites, shapes and spins in r²SCAN and HSE06. HSE06 relaxed those starts. To find two states that a downhill path joins, one charge's structure is then given the other charge and relaxed. Each method relaxed both states at those spins, and followed each along the line through the minima, with closed shells kept unpolarised. Lower electronic states were searched for at both minima's structures, and not at the other points. The points take a looser SCF tolerance than the default, which moved a test's energy by under 0.2 meV. Where the carrier leaves its orbital on the defect, the difference of the two curves is extended as a straight line. Levels have Kumagai and Oba's correction (Phys. Rev. B 89, 195205), and count from that method's own band edges. The ions beyond the cell are added, as a second vibration that a point charge displaces, to the relaxation energies, Huang–Rhys factors, light, barriers and cross-sections. Cross-sections follow Alkauskas, Yan and Van de Walle (Phys. Rev. B 90, 075202), on each method's anharmonic curves. All take HSE06's electron–phonon coupling with the bands within 26 meV of the edge, uncorrected for the cell's charge, and a point charge's Sommerfeld factor at HSE06's harmonic mean mass. That analysis is by our own code. There is no spin–orbit coupling, dispersion term, vibrational entropy or narrowing of the gap by vibrations.", "lab_check": {"result": "This kind missed most of the marks that were set before it was compared with measurements. Only its levels passed. The figures are HSE06's, mostly for Si, Ge and GaN, and no gate oxide or silicon nitride was checked.", "levels": "Passed in HSE06 and DD-r²SCAN, and missed in the other two. 55 of 57 were found, and missed by 0.13 eV on average (10% of the gap), and by up to 0.67. DD-r²SCAN's missed by 0.13, HISS's by 0.18 and r²SCAN's by 0.28. Differences within a host missed by 0.14 eV, which is 90% of their mean size, though those over 0.2 eV had the right sign in 93% of pairs. The only three in oxides (Ga₂O₃ and ZnO) were all about 0.4 eV too shallow (34 to 71% of their depth). HSE06's gaps of GaN and AlN are 8% too narrow, and the other hybrids' 5 to 16% too wide. Oxides' gaps may be further off.", "relaxation_energies": "Missed. 20 were too large by 0.17 eV on average (53% of the measured mean), as an offset and not a factor, and the other hybrids' were larger still. In GaN about 0.07 eV of that comes from how the measured ones are defined. Changes within a host were good to 28%, and those over 0.1 eV had the right sign in 96% of pairs. Ten phonon energies were 37% too low, largely as they leave out the ions beyond the cell.", "light": "Missed. All 16 energies were too low, by 0.45 eV on average (17%; DD-r²SCAN's missed by 12% and HISS's by 11%) and by up to 1.3 in ZnO, though changes over 0.2 eV within a host all had the right sign. Ten widths in GaN were within 11% on average, but their order was unreliable.", "cross_sections": "Missed badly. 30 of 44 got a value. The 16 that release under three times their relaxation energy were off by a median factor of 10, and by up to 10⁵. The other 14 were off by a median factor of about 6,000, and by up to 10¹⁰ or more, nearly all too low, as were all 7 at attractive centres.", "barriers": "Missed. The cross-sections' own had a value for only 11, which missed by 0.02 eV on average, or as much as their size. Of the 16 classical barriers on the curves, 8 were under 0.1 eV, and the rest were 0.12 to 2.3 eV. So a high barrier or a small cross-section here doesn't show that the real capture is slow."}, "known_error": "A random sample, of 69 levels of 25 defects, was repeated in HSE06 in a cell about twice as large, at one k-point. In gaps over 2 eV the levels moved by 0.3% of the gap on average, the relaxation energies by 1.5% of their mean and the barriers by 5% of theirs. In narrower gaps those were 1.3%, 7% and 27%, the last mostly in a few cases. Cross-sections typically moved under twofold, but at worst by over 10⁵ (in Ge). By the later, fuller set of those repeats, about one in nine distances between the minima, and one in seven Huang–Rhys factors, moved by 10% or more. Searching 26 crossings in all coordinates changed their barriers by about 20% of their mean, and lowered 5 by over 0.1 eV. In a small cell, VASP's HSE06 repeated 172 sums of the two relaxation energies to 0.3% of their mean in the wider gaps, and to 0.5% in the narrower. In one more it ended in another electronic state, and was 55% higher. A barrier that rests on an extended curve is rough. Searching 47 defects again, with three times the random moves, found a state that was over 0.1 eV lower at 5 of their 154 stable charges (3%), all in oxides.", "definitions": "Q is the mass-weighted distance along the straight line from the higher charge's minimum (x = 0) to the lower's (x = 1). A charge's relaxation energy is its energy at the other's structure above its own minimum. Its phonon energy is from the cell's curvature along Q about that minimum, and its Huang–Rhys factor counts the phonons in its relaxation. A barrier on the curves is the least classical energy at which the two states meet, with the carrier at its band's edge. Tunnelling or a crossing off the line can make a real activation energy far lower, and a repulsive centre's field adds to it. Marcus's is (released − λ)²/4λ, for the mean relaxation energy λ, where the two are within twofold. A capture is inverted if it releases more than the final charge's relaxation energy. Light's energies are vertical ones, between the level and that band's edge. They're given where they lie in the gap and both charges keep the carrier on the defect, and don't show that it glows. A width is at half height, for a Gaussian. It takes one vibration along the line for all those in the cell, and so is narrower than they would give wherever soft and stiff ones both take part. A cross-section is for direct capture by many phonons alone, into one final structure, and is the coefficient over √(3kT/m), with the density-of-states mass. It leaves out capture through excited or hydrogen-like states, other vibrations, Auger capture and light, so a real one can be far larger. The carrier is taken to be in its band, though many oxides trap holes by themselves. A host's atom between the sites, with an empty site beside it, has sometimes just swung aside by about 1 Å, with its bonds whole. A small v is a vacancy.", "notes_with_values_in_HSE06_unless_they_name_another_method": ["Some of these results are doubtful; see the notes after them."], "band_gap_eV": {"HSE06": 2.26, "DD-r²SCAN": 2.35, "HISS": 2.54, "r²SCAN": 1.85}, "level_above_valence_band_eV": {"HSE06": 0.81, "DD-r²SCAN": 0.77, "HISS": 0.93, "r²SCAN": 0.55}, "distance_between_the_minima_u½Å": {"HSE06": 1.12, "DD-r²SCAN": 1.13, "HISS": 1.13, "r²SCAN": 1.09}, "longest_move_of_an_atom_Å": {"HSE06": 0.03, "DD-r²SCAN": 0.04, "HISS": 0.03, "r²SCAN": 0.04}, "part_of_each_relaxation_energy_from_ions_beyond_the_cell_eV": 0.02, "states": [{"charge": 1, "net_spin_μB": 1, "structure_in_HSE06": "One Ta lies on a 4-fold site of Ga, with 4 P at 2.41 Å.", "relaxation_energy_eV": {"HSE06": 0.11, "DD-r²SCAN": 0.11, "HISS": 0.12, "r²SCAN": 0.1}, "phonon_energy_meV": {"HSE06": 24, "DD-r²SCAN": 24, "HISS": 25, "r²SCAN": 23}, "Huang_Rhys_factor": {"HSE06": 4.1, "DD-r²SCAN": 4.1, "HISS": 4.4, "r²SCAN": 3.8}}, {"charge": 0, "net_spin_μB": 2, "structure_in_HSE06": "One Ta lies on a 4-fold site of Ga, with 4 P at 2.43 Å.", "relaxation_energy_eV": {"HSE06": 0.11, "DD-r²SCAN": 0.11, "HISS": 0.12, "r²SCAN": 0.1}, "phonon_energy_meV": {"HSE06": 25, "DD-r²SCAN": 24, "HISS": 26, "r²SCAN": 24}, "Huang_Rhys_factor": {"HSE06": 4.0, "DD-r²SCAN": 4.1, "HISS": 4.3, "r²SCAN": 3.8}}], "electron_capture": {"reaction": "Ta_Ga(+1) + e⁻ → Ta_Ga(0)", "centre": "attractive", "energy_released_eV": {"HSE06": 1.45, "DD-r²SCAN": 1.58, "HISS": 1.61, "r²SCAN": 1.3}, "barrier_on_the_curves_eV": {"HSE06": "over 2.5", "DD-r²SCAN": "over 2.5", "HISS": "over 2.5", "r²SCAN": "over 2.5"}, "Marcus's_barrier_eV": {"HSE06": "over 2.5", "DD-r²SCAN": "over 2.5", "HISS": "over 2.5", "r²SCAN": "over 2.5"}, "emitted_light_eV": {"HSE06": 1.34, "DD-r²SCAN": 1.47, "HISS": 1.49, "r²SCAN": 1.2}, "its_width_at_0_K_eV": {"HSE06": 0.13, "DD-r²SCAN": 0.14, "HISS": 0.14, "r²SCAN": 0.13}, "absorbed_light_that_frees_the_carrier_eV": {"HSE06": 1.56, "DD-r²SCAN": 1.69, "HISS": 1.74, "r²SCAN": 1.4}, "doubts_on_the_cross_section": "In HSE06 the capture releases over three times its relaxation energy, where one vibration gives far too little, and other routes usually take over. An attractive centre often captures much faster through its hydrogen-like states.", "direct_multiphonon_cross_section_at_300_K_cm²": {"HSE06": "under 1e-24", "DD-r²SCAN": "under 1e-24", "HISS": "under 1e-24", "r²SCAN": "under 1e-24"}, "in_HSE06": {"coupling_eV_per_u½Å": 0.0071, "coupling_taken_at": "Ta_Ga(0)", "Sommerfeld_factor_at_300_K": 7.9}}, "hole_capture": {"reaction": "Ta_Ga(0) + h⁺ → Ta_Ga(+1)", "centre": "neutral", "energy_released_eV": {"HSE06": 0.81, "DD-r²SCAN": 0.77, "HISS": 0.93, "r²SCAN": 0.55}, "barrier_rests_on_an_extended_curve_in": "HSE06, DD-r²SCAN, HISS and r²SCAN", "Marcus's_barrier_eV": {"HSE06": 1.11, "DD-r²SCAN": 0.98, "HISS": 1.31, "r²SCAN": 0.49}, "emitted_light_eV": {"HSE06": 0.7, "DD-r²SCAN": 0.66, "HISS": 0.8, "r²SCAN": 0.45}, "its_width_at_0_K_eV": {"HSE06": 0.13, "DD-r²SCAN": 0.13, "HISS": 0.14, "r²SCAN": 0.12}, "absorbed_light_that_frees_the_carrier_eV": {"HSE06": 0.92, "DD-r²SCAN": 0.89, "HISS": 1.05, "r²SCAN": 0.65}, "doubts_on_the_cross_section": "In HSE06 the capture releases over three times its relaxation energy, where one vibration gives far too little, and other routes usually take over. The coupling along the line is very weak, as it is where symmetry forbids it, so other vibrations, or a band just past the edge, may carry the capture.", "direct_multiphonon_cross_section_at_300_K_cm²": {"HSE06": "under 1e-24", "DD-r²SCAN": "under 1e-24", "HISS": "under 1e-24", "r²SCAN": 1.2e-22}, "in_HSE06": {"coupling_eV_per_u½Å": 0.0005, "coupling_taken_at": "Ta_Ga(+1)", "Sommerfeld_factor_at_300_K": 1.0}}, "agreement_between_methods": {"the_level_lies": {"in the gap's lower half": "HSE06, DD-r²SCAN, HISS and r²SCAN"}, "the_lower_barrier_on_the_curves_is": {"the hole's": "HSE06, DD-r²SCAN, HISS and r²SCAN"}, "the_electron's_capture_is": {"inverted": "HSE06, DD-r²SCAN, HISS and r²SCAN"}, "the_hole's_capture_is": {"inverted": "HSE06, DD-r²SCAN, HISS and r²SCAN"}, "range_of_λ_among_the_hybrids_as_percent_of_its_mean": 11}, "atoms_in_HSE06": {"orbital_that_takes_the_carrier": "By Löwdin's projections at x = 0.5 and one k-point, which can make like atoms differ, it has 67% on Ta1 (mostly d), and 2% on the half of the atoms that is furthest from the defect.", "bonds_and_near_distances_that_change_most_Å_from_+1_to_0": ["Ga4–P4 2.413 → 2.366", "Ga1–P2 2.413 → 2.366", "Ga2–P1 2.411 → 2.366", "Ga3–P3 2.410 → 2.366", "Ga8–P4 2.390 → 2.366", "Ga5–P3 2.390 → 2.366"], "columns": "atom | place at x = 0, in Å from the defect's middle | move to x = 1, in Å | moments at x = 0 and 1, in μB | Bader charges likewise", "nearest_atoms": ["P1 | -1.39 -1.38 1.41 | -0.02 -0.01 -0.01 | 0.03 0.06 | -1.07 -1.07", "P2 | 1.38 -1.38 -1.42 | 0.02 -0.02 0.02 | 0.03 0.06 | -1.07 -1.07", "P3 | 1.38 1.39 1.41 | 0.02 0.01 -0.01 | 0.03 0.06 | -1.07 -1.07", "P4 | -1.38 1.38 -1.42 | -0.02 0.02 0.01 | 0.03 0.06 | -1.07 -1.07", "Ga1 | 2.74 -2.74 0.03 | 0.00 0.00 -0.03 | 0.00 0.02 | 0.97 0.96", "Ga2 | -2.75 -2.75 -0.04 | 0.00 0.00 0.03 | 0.00 0.02 | 0.96 0.95", "Ga3 | 2.75 2.75 -0.04 | 0.00 0.00 0.03 | 0.00 0.02 | 0.96 0.95", "Ga4 | -2.75 2.75 0.03 | 0.00 0.00 -0.03 | 0.00 0.02 | 0.97 0.96", "Ga5 | 2.76 -0.02 2.76 | -0.01 0.02 -0.02 | 0.01 0.02 | 0.96 0.96", "Ga6 | 2.76 0.03 -2.77 | -0.01 -0.02 0.02 | 0.01 0.02 | 0.96 0.95", "Ga7 | -0.03 -2.76 -2.77 | 0.02 0.01 0.02 | 0.02 0.02 | 0.96 0.95", "Ga8 | -2.76 -0.02 -2.77 | 0.01 0.02 0.02 | 0.01 0.02 | 0.96 0.96"]}, "curves_in_HSE06": {"columns": "x | Q in u½Å | the cell's energy in eV above its own minimum, of Ta_Ga(+1) | of Ta_Ga(0). Brackets mark a point that the curve leaves out, as one charge's electrons are changing their state there or before it, and a dash one that wasn't obtained.", "points": ["-5.98 | -6.68 | 2.583 | 3.615", "-4.29 | -4.80 | 1.385 | 2.173", "-2.74 | -3.06 | 0.586 | 1.132", "-1.29 | -1.44 | 0.134 | 0.440", "0.00 | 0.00 | 0.000 | 0.087", "0.25 | 0.28 | 0.005 | 0.049", "0.50 | 0.56 | 0.021 | 0.022", "0.75 | 0.84 | 0.048 | 0.006", "1.00 | 1.12 | 0.086 | 0.000", "2.25 | 2.52 | (0.402) | 0.147", "3.52 | 3.93 | – | 0.615", "4.74 | 5.31 | – | 1.416", "5.99 | 6.70 | – | 2.619"]}, "host_crystal": {"primitive_cell_Å": ["2.7260 -2.7260 0.0000", "-2.7260 0.0000 -2.7260", "2.7260 2.7260 0.0000"], "supercell_matrix": [[-3, -6, -3], [-3, 0, 3], [-3, 0, -3]], "nearest_image_Å": 16.4, "means_over_directions_in_r²SCAN": {"optical_permittivity": 9.38, "static_permittivity": 11.4, "mean_longitudinal_optical_phonon_meV": 49}, "masses_of_one_band_and_valley_in_HSE06": {"electron": {"density_of_states": 0.38, "harmonic_mean": 0.3}, "hole": {"density_of_states": 0.66, "harmonic_mean": 0.23}}}, "notes_on_the_results": {"notes_with_values_in_HSE06_unless_they_name_another_method": ["In this host bonds that should be equal can come out slightly unequal. "]}, "run_times": ["HSE06 relaxation and search for lower electronic states in our DFT code, 3 runs (216 atoms): 29 to 83 s each on one H100.", "HSE06 in our DFT code: both charges' relaxations, the points of both curves, and the searches for lower electronic states (216 atoms): 369 s on one H100.", "HSE06 relaxation of the perfect supercell, and band edges in the primitive cell, in our DFT code (216 atoms): 12 s on one H100.", "HSE06 electron–phonon couplings with the band edges in our DFT code (216 atoms): 344 s on one H100.", "DD-r²SCAN in our DFT code: both charges' relaxations, the points of both curves, and the searches for lower electronic states (216 atoms): 610 s on one H100.", "DD-r²SCAN relaxation of the perfect supercell, and band edges in the primitive cell, in our DFT code (216 atoms): 23 s on one H200.", "HISS in our DFT code: both charges' relaxations, the points of both curves, and the searches for lower electronic states (216 atoms): 549 s on one H100.", "HISS relaxation of the perfect supercell, and band edges in the primitive cell, in our DFT code (216 atoms): 26 s on one H100.", "r²SCAN in our DFT code: both charges' relaxations, the points of both curves, and the searches for lower electronic states (216 atoms): 3,480 s on 32 vCPUs (AMD EPYC 9755).", "r²SCAN relaxation of the perfect supercell, and band edges in the primitive cell, in our DFT code (216 atoms): 112 s on 32 vCPUs (Intel Xeon)."]}